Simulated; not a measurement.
{"formula": "La2CuCoO6", "space_group": "R-3", "property": "phonon spectrum", "method": {"name": "harmonic phonons by finite displacements in r²SCAN+U", "program": "Our DFT code for the forces and phonopy 4.13 for the interpolation, with our own scripts for the force constants and sums", "known_error": "In our tests of r²SCAN, 11 of 136 crystals with a measured structure had an imaginary mode, and in 7 crystals whose lowest mode was at 20i to 73i cm⁻¹, VASP's lay within 9 cm⁻¹ of it."}, "notes": ["The force constants are from frozen waves at 4 distinct wavevectors, on a superlattice that is at least 10 Å across.", "The zone's boundary is listed only where a wave doubles the cell.", "The forces are those of its calculated ferrimagnetic order at 0 K.", "The dispersion's lines are in the reciprocal axes of the conventional cell, and run from Γ up to the wave that doubles the primitive cell. A point with * is interpolated, which is least sure for the lowest branches, and can make a real mode imaginary. Without the LO–TO splitting, its longitudinal modes may be too low at ζ = 0, and any interpolated point is less sure.", "A negative frequency is an imaginary one.", "Wavevectors q are in the reciprocal axes of the conventional cell.", "The remaining notes are on the crystal's structure and ground state.", "r²SCAN binds monovalent Cu in oxides too weakly against divalent Cu and the metal, by about 0.1 eV for each Cu atom in our test against measurement. So it makes Cu₂O unstable against CuO and Cu, though the real one is stable.", "r²SCAN+U can choose the wrong magnetic order, or give one to a crystal that really has none."], "caution": "Some of these results are doubtful; see the notes after them.", "values": {"has_imaginary_modes": null, "most_imaginary_frequency_cm-1": null, "most_imaginary_at": null, "highest_frequency_cm-1": null, "optical_frequencies_at_gamma_cm-1": null, "frequencies_at_zone_boundary_cm-1": null, "dispersion_cm-1": null, "density_of_states": null, "mean_frequency_cm-1": null, "zero_point_energy_meV_per_atom": null, "vibrational_entropy_J_per_K_mol_atoms": null, "isochoric_heat_capacity_J_per_K_mol_atoms": null}, "structure": {"cell": {"a": 5.54, "c": 13.146}, "sites": [["La", "6c", 0, 0, 0.2498], ["Cu", "3a", 0, 0, 0], ["Co", "3b", 0, 0, 0.5], ["O", "18f", -0.0001, 0.4405, 0.2491]], "relaxed_in": "r²SCAN+U (U = 2.3 eV on Co)", "starting_structure": "a calculated one from the Alexandria database"}, "ground_state": {"method": "r²SCAN+U", "program": "our DFT code", "energy_above_hull_meV_per_atom": 3, "magnetic_order": "ferrimagnetic"}, "notes_on_the_results": {"notes": ["No Born charges could be had, so the LO–TO splitting is left out near Γ, and the top of each band of modes may be too low. So may the highest frequency, and any gap between the bands may be too wide or not be real.", "There are imaginary modes at 4 of the 4 wavevectors that were calculated. The lowest calculated mode is 401i cm⁻¹ at q = (0, 0, 3/2). It has 95% of its kinetic energy on O. O moves furthest. So the crystal, as calculated, would distort at 0 K. But the noise in the force constants is put at 0.20 eV/Å², far above the usual. With a Hubbard U that can mean that the slightest shifts rearrange the electrons, so that the forces aren't proportional to them. The size of that frequency then means little.", "The sums over the modes don't count as values, since they need every mode to be real. With every imaginary mode, which is 6.5% of all, taken as a real one of the same size, the sums over the zone give a mean frequency of 293 cm⁻¹, a zero-point energy of 54.5 meV per atom, and at 298 K an entropy of 22.4 and a heat capacity of 20.7 J/(K·mol of atoms).", "With a Hubbard U, so large an imaginary mode, beside unusually noisy force constants, may mean that the electrons' calculated state is itself unstable, or nearly so, to an order of charges or orbitals that its cell or symmetry leaves out. It then doesn't show that the real crystal distorts. So none of its frequencies counts as a value.", "The remaining notes are on the crystal's structure and ground state.", "The crystal has moments on Cu, which has no U, and in our tests on such compounds the gap in r²SCAN+U was typically a third of HSE06's."]}, "run_times": {"this_property": ["Our DFT code, r²SCAN+U single point, 51 runs (spin-polarised): from 14 s (10 atoms, 8×8×8 k-mesh) to 5.1 min (20 atoms, 256 k-points) on 16 vCPUs (AMD EPYC), summing to 2.0 h.", "Our DFT code, PBEsol+U single point, 13 runs (10 atoms, spin-polarised): from 6 s (50 k-points, light settings) to 21 s (400 k-points) on 4 vCPUs (AMD EPYC), summing to 2.8 min.", "Our DFT code, PBEsol+U single point (10 atoms, 9×9×9 k-mesh, spin-polarised): 16 s on 16 vCPUs (AMD EPYC).", "Our DFT code, PBEsol+U search for the lowest filling of the orbitals, 2 runs (10 atoms, 3×3×3 k-mesh, spin-polarised, light settings): 4 to 28 s each on 4 vCPUs (AMD EPYC).", "Our DFT code, PBEsol+U relaxation (10 atoms, 162 k-points, spin-polarised, 6 steps): 15 s on 16 vCPUs (AMD EPYC).", "Our DFT code, PBEsol+U single point with band energies, 7 runs (10 atoms, 9×9×9 k-mesh, spin-polarised): from 10 s (bands at 15 k-points) to 23 s (bands at 586 k-points) on 16 vCPUs (AMD EPYC), summing to 1.8 min.", "phonopy, phonon spectrum and thermal properties from given force constants (10 atoms): 1 s on 4 vCPUs (AMD EPYC).", "phonopy, phonon density of states from given force constants (10 atoms): 1 s on 4 vCPUs (AMD EPYC).", "phonopy, phonon dispersion from given force constants (10 atoms): 2 s on 4 vCPUs (AMD EPYC).", "Together these used 33 vCPU-hours."]}}